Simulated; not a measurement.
{"formula": "SrZn(SeO4)2", "space_group": "R-3", "property": "dielectric response", "method": {"name": "r²SCAN perturbation theory, at 0 K", "program": "dft", "known_error": "In our tests against measurements, in r²SCAN, electronic permittivities of main-group and closed-shell compounds were typically 4% too high (65 crystals), and static ones under 20 were 4% off (85, mostly measured at room temperature)."}, "notes": ["The indices and the reflectance, at normal incidence, hold well below the gap and above the vibrations, and the polarisability is by Clausius and Mossotti's relation. A single permittivity is a mean over directions, and the single index and the reflectance follow from the mean electronic permittivity. The principal indices are listed lowest first, and the birefringence is their spread.", "Tensors have x along a and y in the plane of a and b, and a Born tensor is that of the atom at its site's listed position, with a row for each direction of the field. An element's sites are numbered in the structure's order.", "The listed frequencies are harmonic, at Γ and transverse, with each degenerate set given once. Stability away from Γ wasn't calculated.", "The remaining notes are on the crystal's structure and ground state.", "The gap in r²SCAN is typically 20 to 30% too narrow, by our tests."], "structure": {"cell": {"a": 4.951, "c": 21.732}, "sites": [["Sr", "3a", 0, 0, 0], ["Zn", "3b", 0, 0, 0.5], ["Se", "6c", 0, 0, 0.2451], ["O", "6c", 0, 0, 0.321], ["O", "18f", 0.0002, 0.3202, 0.2242]], "relaxed_in": "r²SCAN", "starting_structure": "a calculated one from the Alexandria database"}, "values": {"static_permittivity": 11.7, "electronic_permittivity": 3.18, "ionic_permittivity": 8.53, "refractive_index": 1.78, "principal_refractive_indices": [1.752, 1.8, 1.8], "birefringence": 0.048, "reflectance_below_the_gap": 0.079, "electronic_polarisability_Å3_per_formula_unit": 15.5, "static_permittivity_tensor": [[12.3, 0, 0], [0, 12.3, 0], [0, 0, 10.6]], "electronic_permittivity_tensor": [[3.24, 0, 0], [0, 3.24, 0], [0, 0, 3.07]], "born_charges_e": [{"site": "Sr", "mean": 2.56, "tensor": [[2.64, 0.09, 0], [-0.09, 2.64, 0], [0, 0, 2.41]]}, {"site": "Zn", "mean": 2.64, "tensor": [[2.63, -0.52, 0], [0.52, 2.63, 0], [0, 0, 2.66]]}, {"site": "Se", "mean": 3.4, "tensor": [[3.46, 0.31, 0], [-0.31, 3.46, 0], [0, 0, 3.29]]}, {"site": "O1", "mean": -1.45, "tensor": [[-1.24, -0.04, 0], [0.04, -1.24, 0], [0, 0, -1.86]]}, {"site": "O2", "mean": -1.52, "tensor": [[-1.29, 0.24, 0.05], [0.28, -1.94, 0.43], [0.01, 0.44, -1.32]]}], "infrared_active_frequencies_cm-1": [79, 99, 112, 175, 178, 283, 334, 390, 434, 833, 853, 857], "permittivity_that_each_adds": [2.73, 1.78, 1.08, 1.38, 0.25, 0.01, 0.1, 0.34, 0.44, 0.05, 0.29, 0.08], "other_optical_frequencies_cm-1": [121, 156, 191, 296, 363, 435, 436, 840, 841, 895], "highest_polar_longitudinal_frequency_cm-1": 915}, "ground_state": {"method": "r²SCAN", "program": "dft", "energy_above_hull_meV_per_atom": 51, "magnetic_order": "none"}, "notes_on_the_results": {"notes": ["Of the 8.53 that the ions add to the mean permittivity, 2.73 comes from the vibration at 79 cm⁻¹ (kinetic energy 67% Sr and 20% O), 1.78 from that at 99 cm⁻¹ (75% Sr, 13% O and 12% Se) and 1.38 from that at 175 cm⁻¹ (67% Zn and 24% O). The polar vibrations' mean frequency, weighted by what each adds and taken over inverse squares, is 105 cm⁻¹.", "The lowest optical vibration's kinetic energy is 67% Sr and 20% O, and the highest one's 78% O and 22% Se.", "The structure's symmetry forbids piezoelectricity."]}, "run_times": {"this_property": ["r²SCAN DFPT Γ-point phonons, permittivity and Born charges with their ground state (12 atoms, 81 k-points, further k-points of its own for the field's response): 28 s on 16 vCPUs (Intel Xeon)."]}}